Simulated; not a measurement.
{"formula": "La2Zn3Ga4Al", "space_group": "P-4m2", "property": "orbital make-up of the electronic states", "method": {"name": "r²SCAN, with Löwdin's projections of the states", "program": "our DFT code", "known_error": "In our tests on 61 crystals, our DFT code and VASP agreed within 0.05 eV on a centre and 1 point on a share nine times in ten, but another choice of orbitals often changes a share by 10 to 60% of itself, and typically moves a centre by 0.1 eV, or by 0.3 for an early metal's d and 0.7 for a metal's p."}, "notes": ["Our DFT code projects the states on free atoms' orbitals, made orthogonal by Löwdin's method, and our own script averages over energy, so counts and shares are approximate.", "A shell's centre is the mean energy of the middle 80% of its filled states, over all its element's atoms, and its marks are the means around their 10% and 90% points. Its count includes its share of the bonds, so a formally empty shell has one too.", "In our tests against measurement (in arXiv:1505.05245 and arXiv:2007.11150), r²SCAN put the d states of Zn and Cd 1.6 to 3.2 eV too high.", "Energies are from the Fermi level, and states are counted down to −12 eV, or −17 for La 5d, Zn 3d, Ga 4s, Ga 4p and Al 3p. A shell may have gaps between its marks, so its centre is a mean and needn't be a level. Weight in a distant band can pull a mark far out, and the centre too.", "Densities of states are of both spins, and are converged to about 5%, except beside narrow peaks and in dips. Those at the Fermi level are averaged over about 0.1 eV, so beside a steep edge they take in its tail.", "The rest of the states lies in shells that aren't named, such as most elements' outer s, or in no orbital, as between the atoms. Most metals' empty p shells aren't projected on, so their neighbours' counts and shares take in part of that weight.", "The d shell of La is wide enough to take in part of the neighbours' states, so its weight in the filled states and at the Fermi level can be too high.", "The f shell of La is empty in the free atom, so its count is mixed in from other states, and its weight in the filled states and at the Fermi level depends much on the projection."], "structure": {"cell": {"a": 4.285, "c": 10.696}, "sites": [["La", "2g", 0, 0.5, 0.2523], ["Zn", "1a", 0, 0, 0], ["Zn", "2g", 0, 0.5, 0.6314], ["Ga", "1c", 0.5, 0.5, 0.5], ["Ga", "1d", 0, 0, 0.5], ["Ga", "2g", 0, 0.5, 0.8621], ["Al", "1b", 0.5, 0.5, 0]], "relaxed_in": "r²SCAN", "starting_structure": "a calculated one from the Alexandria database"}, "values": {"filled_shells": {"La 5d": {"electrons_per_atom": 2.4, "centre_eV": -2.41, "lower_mark_eV": -7.0, "upper_mark_eV": -0.5}, "La 4f": {"electrons_per_atom": 0.2, "centre_eV": -1.62, "lower_mark_eV": -5.0, "upper_mark_eV": -0.2}, "Zn 3d": {"electrons_per_atom": 9.9, "centre_eV": -7.69, "lower_mark_eV": -8.0, "upper_mark_eV": -7.3}, "Ga 4s": {"electrons_per_atom": 1.2, "centre_eV": -6.62, "lower_mark_eV": -9.3, "upper_mark_eV": -2.6}, "Ga 4p": {"electrons_per_atom": 2.6, "centre_eV": -2.87, "lower_mark_eV": -7.1, "upper_mark_eV": -0.8}, "Al 3p": {"electrons_per_atom": 2.2, "centre_eV": -3.79, "lower_mark_eV": -8.2, "upper_mark_eV": -1.2}}, "states_at_the_fermi_level_per_eV_per_atom": 0.26, "mean_states_per_eV_per_atom_in_ranges_from_the_fermi_level": {"−1.5 to 0 eV": 0.4, "−0.3 to 0 eV": 0.26, "0 to 0.3 eV": 0.23, "0 to 1.5 eV": 0.37}, "shares_at_the_fermi_level_percent": {"Ga 4p": 39, "La 5d": 30, "La 4f": 7, "Ga 4s": 7, "Al 3p": 5, "Zn 3d": 1, "the rest": 10}, "states_at_the_fermi_level_per_eV_per_atom_of_its_element": {"La 5d": 0.4, "La 4f": 0.097, "Zn 3d": 0.012, "Ga 4s": 0.048, "Ga 4p": 0.26, "Al 3p": 0.12}}, "ground_state": {"method": "r²SCAN", "program": "our DFT code", "energy_above_hull_meV_per_atom": 1, "magnetic_order": "none"}, "notes_on_the_results": {"notes": ["Within 1.5 eV of the Fermi level the density of states, per eV and atom and averaged over about 0.1 eV, is highest (0.77) at the upper end of that range. Within 1.5 eV of the Fermi level it is lowest (0.17) at +0.45 eV."]}, "run_times": {"this_property": ["Our DFT code, r²SCAN single point with density of states (10 atoms, 256 k-points, 1,350-point k-mesh for the density of states): 27 s on 16 vCPUs (AMD EPYC)."]}}